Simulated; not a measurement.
{"formula": "SiSe2", "space_group": "Ibam", "property": "the band gap in the modified Becke–Johnson potential, a semilocal stand-in for a hybrid", "method": {"name": "the mBJ potential, starting from the crystal as relaxed in r²SCAN+rVV10", "program": "VASP 6.6.1", "run_in": "mBJ", "in_general": "Tran and Blaha's potential (2009) is made for gaps. It is self-consistent on the ground state's structure and magnetic order, without spin–orbit coupling. In our tests against measured gaps, it erred by 0.2 eV without bias for 29 common s–p semiconductors, where r²SCAN was 0.55 too low. mBJ averaged 0.7 too low for wide-gap insulators, 0.4 for empty d shells and 1.3 for copper(I). Open d shells can be far off. VASP gives the potential and its levels, and our own scripts find the band edges.", "caveats": ["The authors of mBJ fitted its two parameters to the measured band gaps of 23 solids, and this crystal may have been among them."]}, "structure": {"cell": {"a": 5.999, "b": 9.57, "c": 5.849}, "sites": [["Si", "4a", 0, 0, 0.25], ["Se", "8j", 0.2146, 0.1244, 0]], "relaxed_in": "r²SCAN+rVV10", "starting_structure": "a measured one from the Crystallography Open Database"}, "values": {"band_gap_in_mBJ_in_eV": 2.4, "excess_of_the_least_direct_gap_over_the_band_gap_in_mBJ_in_eV": 0.19}, "notes_on_the_results": {"notes": ["Band gap in mBJ, by VASP, on the structure that r²SCAN+rVV10 gave: 2.40 eV, indirect, from a point near k = (0.59, 0, 0) to the zone-boundary point k = (0, 1, 0). The least direct gap is 2.59 eV, at the zone-boundary point k = (0, 1, 0). Here k is in the reciprocal axes of the conventional cell.", "The potential's strength c, which follows from the cell's mean of |∇ρ|/ρ, is 1.25. Becke and Johnson's own potential has c = 1.", "Band gap in r²SCAN+rVV10 itself, by our DFT code in the ground state: 2.01 eV, indirect, from a point near k = (0.6, 0, 0) to the zone-boundary point k = (0, 1, 0)."]}, "run_times": {"this_calculation": ["VASP, mBJ ground state and band-edge search (6 atoms, 72 k-points): 71 s on 16 vCPUs (AMD EPYC)."]}}